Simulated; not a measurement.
{"formula": "LiTl2IrCl6", "space_group": "P-3m1", "property": "Mössbauer parameters", "of": {"nucleus": "193Ir"}, "method": {"name": "r²SCAN+rVV10", "program": "dft", "known_error": "These runs use's own PAW data, which differ from the ground state's."}, "notes": ["Spin–orbit coupling is left out, which can move the gradients at and beside Tl and Ir. In our tests it moved some heavy elements' by next to nothing, and Bi's in Bi₂Se₃ by over half.", "The remaining notes are on the crystal's structure and ground state.", "In our tests on compounds of Rh, Ir, Pd, Pt or Au with oxygen or a halogen, the gap in r²SCAN+rVV10 was typically 30 to 50% narrower than HSE06's, which may itself be too wide.", "With spin–orbit coupling a gap in r²SCAN+rVV10 is usually too narrow, so it needn't be nearer the real one than the gap without."], "values": {"sites": {"Ir": {"isomer_shift_mm_per_s": -1.92, "quadrupole_splitting_mm_per_s": 0.18, "Vzz_1e21_V_per_m2": 1.18, "asymmetry": 0, "Vzz_axis": "along c"}}}, "structure": {"cell": {"a": 6.827, "c": 5.9}, "sites": [["Li", "1a", 0, 0, 0], ["Tl", "2d", "1/3", "2/3", 0.2882], ["Ir", "1b", 0, 0, 0.5], ["Cl", "6i", 0.1627, 0.8373, 0.7301]], "relaxed_in": "r²SCAN+rVV10", "starting_structure": "a calculated one, made by putting other elements into a structure from the Materials Project or the Crystallography Open Database and relaxing it with the learned potential PET-OMat"}, "ground_state": {"method": "r²SCAN+rVV10", "program": "dft", "energy_above_hull_meV_per_atom": 0, "magnetic_order": "none"}, "notes_on_the_results": {"notes": ["The parameters are for atoms at rest. Velocities are for the γ ray of 73 keV. The splitting has the sign of eQVzz, for the ground level's tabulated quadrupole moment Q of +751 mb (Stone, IAEA, INDC(NDS)-0833, 2021).", "By Löwdin's projections in the DFT code, Ir's d orbitals hold 7.69 electrons, and dxy + dx²−y² − (dxz + dyz)/2 − dz² is −0.01, with z along the axis of Vzz. These counts move charge from anions to cations, so they compare only between sites with like neighbours, and to about 0.03 electron. A positive imbalance makes Vzz more positive, but uneven p orbitals, which aren't counted, often outweigh it.", "The isomer shift is against Ir metal, from the density at the nucleus by a straight line that is fitted to the measured shifts of 7 sites. So few sites make the known error itself unsure, and five of them are complex ions, which we calculated in salts of our own choice."]}, "run_times": {"this_property": ["r²SCAN+rVV10 single point with electric field gradients (10 atoms, 180 k-points): 13 s on 4 vCPUs (Intel Xeon).", "r²SCAN+rVV10 single point (10 atoms, 180 k-points): 18 s on 4 vCPUs (Intel Xeon).", "Together these used 2.1 vCPU-minutes."]}}